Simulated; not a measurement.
{"formula": "VFeRuSi", "space_group": "F-43m", "property": "magnetic moments under pressure", "method": {"name": "r²SCAN, from cells of slightly less and more volume with the shape and atoms relaxed, at 0 K", "program": "dft", "known_error": "In our tests of r²SCAN on three strongly magnetic metals, the net moment's fall with pressure was within 12% of the measured one in two of them, but three times too small in YFe₂, and in 29 crystals whose d ln m/d ln V was 1 or more, another meta-GGA found no magnetic order in half, and typically differed by a factor of two in the rest."}, "notes": ["The remaining notes are on the crystal's structure and ground state.", "r²SCAN puts the magnetic metals Cr, Fe and Co too low in energy beside many of their compounds, so one that has been made can seem unstable, most of all where that element is among its competing phases.", "r²SCAN can give a metal moments that are too large, or that the real one lacks, and can choose the wrong order."], "caution": "The crystal's structure or ground state is in some doubt; see the notes after the results.", "structure": {"cell": {"a": 5.797}, "sites": [["V", "4a", 0, 0, 0], ["Fe", "4c", 0.25, 0.25, 0.25], ["Ru", "4d", 0.75, 0.75, 0.75], ["Si", "4b", 0.5, 0.5, 0.5]], "relaxed_in": "r²SCAN", "starting_structure": "a calculated one from the Open Quantum Materials Database"}, "values": {"log_moment_slope_with_log_volume": 3.09, "hydrostatic_bulk_modulus_GPa": 226}, "ground_state": {"method": "r²SCAN", "program": "dft", "energy_above_hull_meV_per_atom": 38, "magnetic_order": "antiferromagnetic"}, "notes_on_the_results": {"notes": ["With 2% less and more volume (steps of 0.02 in ln V), and the shape and atoms relaxed, in the same magnetic order, the pressure changes by +4.70 and −4.33 GPa, which is a bulk modulus of 226 GPa.", "The integral of the spin density's size, which is 0.60 μB per atom, changes by −6.39% when squeezed and by +5.97% when stretched, so d ln m/d ln V is 3.09.", "The remaining notes are on the crystal's structure and ground state.", "In its magnetic order, a distortion strains the crystal by up to 1.9%, which is averaged out in the structure that is given."]}, "run_times": {"this_property": ["r²SCAN relaxation in a fixed cell, 5 runs (8 atoms, 864 k-points, spin-polarised, 1 step): 16 to 22 s each on 16 vCPUs, summing to 92 s."]}}